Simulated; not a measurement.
{"formula": "BaTiO3", "space_group": "P4mm", "property": "an insulator's quasiparticle gap, as photoemission measures it", "method": {"name": "G₀W₀, starting from the crystal as relaxed in r²SCAN", "program": "dft", "settings": {"start": "PBE"}, "as_run": ["G₀W₀ from PBE, by the DFT code, on the structure that r²SCAN relaxed in the DFT code, with the screening's full dependence on frequency and without spin–orbit coupling or phonons."], "by_quantity": ["band gap, least direct gap: G₀W₀ from PBE"], "in_general": "One step of many-body perturbation theory corrects a starting functional's band edges for screened exchange and correlation. Excitons, phonons and spin–orbit coupling, which usually lower absorption edges, are left out. Started from r²SCAN it averaged 0.1 eV above 24 simple solids' measured gaps, and started from HSE06 0.3, scattering by 0.2. Those tests extrapolated the basis, where this calculation takes the DFT code's correction for it, and their errors needn't hold where compact d or f levels form a band edge. The DFT code calculates the quasiparticle levels. Our own scripts extrapolate them in k-points, apply the DFT code's correction for the incomplete basis, interpolate the corrections onto the crystal's denser bands, and for heavy atoms may estimate spin–orbit coupling from its effect in r²SCAN.", "caveats": ["One step of GW depends on its start. From PBE it usually leaves gaps too narrow, most with shallow filled d levels, or where it more than doubles PBE's gap."]}, "notes": ["G₀W₀ from PBE, by the DFT code, on the structure that r²SCAN relaxed in the DFT code, with the screening's full dependence on frequency and without spin–orbit coupling or phonons."], "caution": "Some of these results are doubtful; see the notes after them.", "values": {"band_gap_by_G₀W₀_from_PBE_in_eV": 3.39, "least_direct_gap_by_G₀W₀_from_PBE_in_eV": 3.86, "excess_of_the_least_direct_gap_over_the_band_gap_by_G₀W₀_from_PBE_in_eV": 0.47}, "structure": {"cell": {"a": 3.972, "c": 4.113}, "sites": [["Ba", "1a", 0, 0, 0], ["Ti", "1b", 0.5, 0.5, 0.4819], ["O", "1b", 0.5, 0.5, 0.0391], ["O", "2c", 0.5, 0, 0.5222]], "relaxed_in": "r²SCAN", "starting_structure": "a measured one from the Crystallography Open Database"}, "notes_on_the_results": {"notes": ["Band gap by G₀W₀: 3.39 eV, indirect, from A to Γ. The least direct gap is 3.86 eV, at Γ.", "In PBE, G₀W₀'s two edge states lie 1.87 eV apart. With bare exact exchange in place of PBE's exchange and correlation they would lie 14.6 eV apart, so screening takes back 11.2 eV. The quasiparticles' weights Z are 0.72 at the top and 0.74 at the bottom.", "Convergence: 128 k-points, with the screening and the empty bands cut off at 100 eV, give an unconverged 3.42 eV between the final edge states. Extrapolating the mesh, from 32 and 128 points, changes that by 0.00 eV. The DFT code's own correction for the incomplete basis, taken from two further runs on that finer mesh, one without it and one with it and with the program's own choice of bands and screening cutoff, changes those states' separation by −0.03 eV. The numerical error is about ±0.25 eV, mostly from the basis. That error's share from the basis isn't measured for this crystal, but is taken as 40% of the correction, and at least 0.25 eV.", "The compact d levels of Ti converge very slowly with the basis in GW, so where they form a band edge, the gap rests on the DFT code's correction for that basis, and may be off by a few tenths of an eV. But its accuracy isn't established for Ti, where the error may be larger. Spin–orbit coupling changes r²SCAN's gap by under 0.02 eV."], "on_the_method": {"caveats": ["The compact d levels of Ti converge very slowly with the basis in GW, so where they form a band edge, the gap rests on the DFT code's correction for that basis, and may be off by a few tenths of an eV. But its accuracy isn't established for Ti, where the error may be larger.", "The numerical error is about ±0.25 eV, mostly from the basis. That error's share from the basis isn't measured for this crystal, but is taken as 40% of the correction, and at least 0.25 eV."], "uncertainty_of_the_calculation": {"band gap": "0.25 eV"}}}, "run_times": {"this_calculation": ["G₀W₀@PBE quasiparticle energies with their ground state, 2 runs (5 atoms, 167 bands, 100 eV screening cutoff): 15 s (32 k-points) and 2.7 min (128 k-points) on 4 vCPUs (AMD EPYC).", "G₀W₀@PBE quasiparticle energies without the basis correction, with their ground state (5 atoms, 128 k-points, 167 bands, 100 eV screening cutoff): 36 s on 4 vCPUs (Intel Xeon).", "G₀W₀@PBE quasiparticle energies with the basis correction, with their ground state (5 atoms, 128 k-points, 127 bands, 100 eV screening cutoff): 43 s on 4 vCPUs (Intel Xeon).", "r²SCAN single point with band energies (5 atoms, 128 k-points, bands at 12 k-points): 7 s on 4 vCPUs (Intel Xeon).", "r²SCAN+SOC single point with band energies (5 atoms, 128 k-points, with a search for the band edges over many further k-points): 11 s on 4 vCPUs (AMD EPYC).", "Together these used 18 vCPU-minutes."]}}